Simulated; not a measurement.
{"formula": "Ce3InS6", "space_group": "P2_12_12", "property": "electric field gradients and quadrupole couplings", "method": {"name": "r²SCAN", "program": "dft", "known_error": "In our tests on 74 crystals, none a known magnet or with a U, 83 quadrupole couplings lay typically 10% from the measured ones, but small ones can be far off, and in four salts with nearly degenerate d orbitals Fe's Mössbauer splittings were mostly 1.6 to 3 times too large."}, "notes": ["The gradients are for atoms at rest. Vzz is the tensor's principal value of largest size. A coupling is the size of eQVzz/h, for the isotope's tabulated quadrupole moment Q (Stone, IAEA, INDC(NDS)-0833, 2021). A site's number counts its element's sites in the structure's order.", "Spin–orbit coupling is left out, which can move the gradients at and beside Ce and In. In our tests it moved some heavy elements' by next to nothing, and Bi's in Bi₂Se₃ by over half.", "The gradients are those of the magnetic state, whose order, uneven filling of the orbitals or slight distortion can give a site a gradient or an asymmetry that the structure's symmetry forbids. Where it makes a site's atoms differ, the largest is given. An NQR line leaves out the hyperfine field of that order, which would split it.", "The remaining notes are on the crystal's structure and ground state.", "r²SCAN leaves the 4f electron of trivalent Ce at the Fermi level, which can make an insulator a metal. A partly filled 4f shell has several states in r²SCAN, and a calculation can end in one that is up to 0.1 eV per atom above the lowest.", "Beside the open 4f shell of trivalent Ce, Eu or Yb, the gap in r²SCAN usually opens at the 4f levels, and was 4 to 8 times too narrow in our tests on five oxides.", "r²SCAN can choose the wrong magnetic order, or give one to a crystal that really has none."], "caution": "Some of these results are doubtful; see the notes after them.", "values": {"sites": {"Ce1": {"Vzz_1e21_V_per_m2": null}, "Ce2": {"Vzz_1e21_V_per_m2": null}, "Ce3": {"Vzz_1e21_V_per_m2": null}, "In1": {"Vzz_1e21_V_per_m2": -17.1, "asymmetry": 0.08, "Vzz_axis": "towards a neighbouring S", "isotope": "115In", "quadrupole_coupling_size_MHz": 320, "highest_NQR_line_MHz": 53.2}, "In2": {"Vzz_1e21_V_per_m2": 2.55, "asymmetry": 0.04, "Vzz_axis": "along b", "isotope": "115In", "quadrupole_coupling_size_MHz": 47.6, "highest_NQR_line_MHz": 7.94}, "S1": {"Vzz_1e21_V_per_m2": -3.72, "asymmetry": 0.81, "isotope": "33S", "quadrupole_coupling_size_MHz": 6.24, "highest_NQR_line_MHz": 3.44}, "S2": {"Vzz_1e21_V_per_m2": -5.05, "asymmetry": 0.62, "isotope": "33S", "quadrupole_coupling_size_MHz": 8.47, "highest_NQR_line_MHz": 4.5}, "S3": {"Vzz_1e21_V_per_m2": 6.58, "asymmetry": 0.14, "isotope": "33S", "quadrupole_coupling_size_MHz": 11.0, "highest_NQR_line_MHz": 5.54}, "S4": {"Vzz_1e21_V_per_m2": -1.17, "asymmetry": 0.35, "isotope": "33S", "quadrupole_coupling_size_MHz": 1.96, "highest_NQR_line_MHz": 0.998}, "S5": {"Vzz_1e21_V_per_m2": -1.68, "asymmetry": 0.91, "isotope": "33S", "quadrupole_coupling_size_MHz": 2.81, "highest_NQR_line_MHz": 1.59}, "S6": {"Vzz_1e21_V_per_m2": 2.16, "asymmetry": 0.44, "isotope": "33S", "quadrupole_coupling_size_MHz": 3.62, "highest_NQR_line_MHz": 1.87}}}, "structure": {"cell": {"a": 13.931, "b": 16.818, "c": 4.001}, "sites": [["Ce", "4c", 0.042, 0.2212, 0.2463], ["Ce", "4c", 0.1863, 0.6454, 0.2509], ["Ce", "4c", 0.2547, 0.3936, 0.2502], ["In", "2a", 0, 0, 0.7568], ["In", "2b", 0, 0.5, 0.7518], ["S", "4c", 0.021, 0.3975, 0.2517], ["S", "4c", 0.0927, 0.9188, 0.2525], ["S", "4c", 0.1136, 0.1122, 0.7483], ["S", "4c", 0.1083, 0.7473, 0.7512], ["S", "4c", 0.1824, 0.2867, 0.7504], ["S", "4c", 0.1876, 0.519, 0.7521]], "relaxed_in": "r²SCAN", "starting_structure": "a calculated one from the Open Quantum Materials Database"}, "ground_state": {"method": "r²SCAN", "program": "dft", "energy_above_hull_meV_per_atom": 0, "magnetic_order": "ferrimagnetic", "kind_of_order_is_decided_in_this_method": false}, "notes_on_the_results": {"notes": ["In 10²¹ V/m², Vzz comes out as +4.82 (asymmetry 0.25) at Ce1, −6.44 (asymmetry 0.48) at Ce2 and −7.05 (asymmetry 0.23) at Ce3. That isn't given as a value, since the f shell may be partly filled, and this calculation can't be relied on for which of its orbitals are filled.", "By Löwdin's projections, In1's p orbital along the axis of Vzz holds 0.57 electrons, and the two across it 0.50 each on average; In2's p orbital along the axis of Vzz holds 0.52 electrons, and the two across it 0.53 each on average. These counts move charge from anions to cations, so they compare only between sites with like neighbours, and to about 0.03 electron. In our tests an imbalance of under 0.2 electron followed the gradient poorly.", "Where the asymmetry is near 1, Vzz's sign and axis say little.", "The remaining notes are on the crystal's structure and ground state.", "The crystal's relaxation moved far from the starting structure.", "The magnetic order is undecided, since the lowest states are too close to rank with confidence."]}, "run_times": {"this_property": ["r²SCAN single point with electric field gradients (40 atoms, 60 k-points, spin-polarised): 14 min on 32 vCPUs (AMD EPYC).", "r²SCAN single point (40 atoms, 60 k-points, spin-polarised): 17 min on 32 vCPUs (AMD EPYC).", "Together these used 16 vCPU-hours."]}}